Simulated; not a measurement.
{"material": "MgS₀.₁₂₅Se₀.₈₇₅/In₀.₈₇₅Al₀.₁₂₅P on In₀.₈₇₅Al₀.₁₂₅P(110)", "family": "junctions between semiconductors of different families", "design": {"substrate": "In0.875Al0.125P", "face": "110", "first": "MgS0.125Se0.875", "second": "In0.875Al0.125P"}, "junction": "MgS₀.₁₂₅Se₀.₈₇₅/In₀.₈₇₅Al₀.₁₂₅P on In₀.₈₇₅Al₀.₁₂₅P(110)", "substrate": "In0.875Al0.125P", "face": "110", "method": "VASP. Each layer is strained to the substrate's lattice and relaxed in r²SCAN+rVV10. Its band edges are HSE06's, plus the shift that spin–orbit coupling gives the valence edge in r²SCAN. A superlattice of the two, relaxed in r²SCAN, lines them up. An alloy's conduction edge is the centre of its lowest unfolded valley. Its valence edge comes from the centre of its cell's three top levels, split again by the standard three-band formula, with its parents' calculated splitting under this strain and the cell's own strength of spin–orbit coupling.", "check_against_measurements": {"summary": "Against 14 measured junctions between families, the barrier for holes missed by 0.38 eV on average and by up to 0.75. Ten have germanium or its tin alloy as one side, six of them from one laboratory, and all ten steps came out too large in size. Only two join a III–V to a II–VI, and both came out about 0.2 eV too small. The other two, with silicon and copper chloride, came out 0.6 eV too small, and silicon-rich layers were left out of these rules after that was seen. Ten were measured on (001), where the offset depends on the interface's make-up, and all were calculated on (110). Barriers for electrons missed by 0.34 on average, their changes were no better than predicting none, and the gaps weren't scored.", "properties": {"barrier for holes": {"bar": "missed, with values 0.38 eV off on average against a bar of 0.34, though its error in a change is 0.17 where predicting no change has 0.49", "least_change_taken_as_resolved": "0.65 eV"}}, "failed": {"barrier for electrons": "an error in a change of 0.34 eV, against a bar of 0.17 and 0.33 for predicting no change"}}, "limits": "The atoms are at rest and the interfaces abrupt. Each layer is taken as coherent and uniform, whether or not it could be grown so. This method's gaps are mostly too small, by up to about 0.3 eV in cubic III–V compounds, 0.5 in cubic II–VI ones and 0.9 in ZnO, so it can close a narrow gap that is really open. Real interfaces between families mix and dope each other, which is left out. Against the centre of the top levels in cells of 256 atoms, in r²SCAN without spin–orbit coupling, an alloy's valence edge was mostly within 0.04 eV, but up to 0.12 too low in alloys of very unlike anions, whose highest, partly localised level lay up to 0.18 above it. The small cell also mixes the valleys, so the conduction edge can lie 0.3 eV above the cell's lowest level, and is then uncertain by about 0.1.", "definition": "A barrier is the step in energy that a carrier meets in passing from the first layer into the second, as the mean of the superlattice's two interfaces. For electrons it is the second layer's conduction edge less the first's, and for holes the first layer's valence edge less the second's.", "barriers_eV": {"HSE06": {"electrons": -0.548, "holes": -1.447}, "HSE06 with spin–orbit coupling": {"electrons": -0.548, "holes": -1.377}}, "alignment_as_calculated": "of type I, with both carriers in the second layer, though its smaller barrier is near enough to zero for the method's error to change the type", "first_layer": {"material": "MgS0.125Se0.875", "cell": "one special quasirandom structure of 32 atoms", "unstrained_a_by_Vegards_law_A": 5.898, "mean_strain_in_plane_percent": -1.12, "strain_along_growth_axis_percent": 1.0, "mean_tensile_stress_in_plane_GPa": -1.0, "mean_bond_lengths_A": {"Mg–S": 2.465, "Mg–Se": 2.555}, "band_gap_eV": {"HSE06": 3.688, "HSE06 with spin–orbit coupling": 3.589}, "HSE06_valleys_above_conduction_edge_eV": {"Γ": [0.0], "X": [0.58, 0.57, 0.53], "Δ": [0.77, 0.75, 0.72], "L": [1.68, 1.68, 1.57, 1.57]}, "splitting_of_top_two_valence_bands_from_its_parents_under_this_strain_eV": 0.068, "small_cells_own_highest_level_above_the_valence_edge_eV": 0.005, "structure_before_relaxing": {"cell_A": [[8.248, 0.0, 0.0], [0.0, 11.664, 0.0], [0.0, 0.0, 8.398]], "symbols": ["Mg", "S", "Mg", "Se", "Mg", "Se", "Mg", "S", "Mg", "Se", "Mg", "Se", "Mg", "Se", "Mg", "Se", "Mg", "Se", "Mg", "Se", "Mg", "Se", "Mg", "Se", "Mg", "Se", "Mg", "Se", "Mg", "Se", "Mg", "Se"], "positions_A": [[0.0, 0.0, 1.05], [0.0, 1.458, 3.149], [2.062, 2.916, 3.149], [2.062, 4.374, 1.05], [0.0, 0.0, 5.248], [0.0, 1.458, 7.348], [2.062, 2.916, 7.348], [2.062, 4.374, 5.248], [0.0, 5.832, 1.05], [0.0, 7.29, 3.149], [2.062, 8.748, 3.149], [2.062, 10.206, 1.05], [0.0, 5.832, 5.248], [0.0, 7.29, 7.348], [2.062, 8.748, 7.348], [2.062, 10.206, 5.248], [4.124, 0.0, 1.05], [4.124, 1.458, 3.149], [6.186, 2.916, 3.149], [6.186, 4.374, 1.05], [4.124, 0.0, 5.248], [4.124, 1.458, 7.348], [6.186, 2.916, 7.348], [6.186, 4.374, 5.248], [4.124, 5.832, 1.05], [4.124, 7.29, 3.149], [6.186, 8.748, 3.149], [6.186, 10.206, 1.05], [4.124, 5.832, 5.248], [4.124, 7.29, 7.348], [6.186, 8.748, 7.348], [6.186, 10.206, 5.248]]}, "structure_after_relaxing": {"cell_A": [[8.248, 0.0, 0.0], [0.0, 11.664, 0.0], [0.0, 0.0, 8.424]], "symbols": ["Mg", "S", "Mg", "Se", "Mg", "Se", "Mg", "S", "Mg", "Se", "Mg", "Se", "Mg", "Se", "Mg", "Se", "Mg", "Se", "Mg", "Se", "Mg", "Se", "Mg", "Se", "Mg", "Se", "Mg", "Se", "Mg", "Se", "Mg", "Se"], "positions_A": [[0.003, 0.092, 1.119], [0.016, 1.468, 3.174], [1.997, 2.936, 3.23], [2.052, 4.326, 1.065], [0.001, 0.059, 5.199], [0.015, 1.453, 7.357], [2.058, 2.98, 7.304], [2.046, 4.352, 5.255], [0.002, 5.829, 1.044], [0.005, 7.258, 3.163], [2.062, 8.757, 3.155], [2.048, 10.223, 1.065], [0.06, 5.803, 5.267], [0.009, 7.266, 7.361], [2.063, 8.772, 7.38], [2.053, 10.208, 5.258], [4.123, 0.035, 1.067], [4.109, 1.484, 3.175], [6.254, 2.873, 3.172], [6.196, 4.33, 1.068], [4.122, 0.027, 5.269], [4.108, 1.468, 7.37], [6.189, 2.924, 7.363], [6.199, 4.356, 5.253], [4.123, 5.812, 1.058], [4.117, 7.254, 3.166], [6.184, 8.75, 3.156], [6.201, 10.218, 1.055], [4.061, 5.766, 5.25], [4.116, 7.249, 7.356], [6.187, 8.756, 7.36], [6.194, 10.212, 5.252]]}}, "second_layer": {"material": "In0.875Al0.125P", "cell": "one special quasirandom structure of 32 atoms", "unstrained_a_by_Vegards_law_A": 5.832, "mean_strain_in_plane_percent": 0.0, "strain_along_growth_axis_percent": -0.07, "mean_tensile_stress_in_plane_GPa": 0.1, "mean_bond_lengths_A": {"Al–P": 2.397, "In–P": 2.544}, "band_gap_eV": {"HSE06": 1.693, "HSE06 with spin–orbit coupling": 1.665}, "HSE06_valleys_above_conduction_edge_eV": {"Γ": [0.0], "X": [0.69, 0.67, 0.63], "L": [0.65, 0.64, 0.65, 0.66], "Δ": [0.75, 0.73, 0.7]}, "splitting_of_top_two_valence_bands_from_its_parents_under_this_strain_eV": 0.0, "small_cells_own_highest_level_above_the_valence_edge_eV": 0.01, "structure_before_relaxing": {"cell_A": [[8.248, 0.0, 0.0], [0.0, 11.664, 0.0], [0.0, 0.0, 8.248]], "symbols": ["In", "P", "In", "P", "In", "P", "In", "P", "In", "P", "In", "P", "In", "P", "In", "P", "In", "P", "In", "P", "Al", "P", "In", "P", "In", "P", "In", "P", "In", "P", "Al", "P"], "positions_A": [[0.0, 0.0, 1.031], [0.0, 1.458, 3.093], [2.062, 2.916, 3.093], [2.062, 4.374, 1.031], [0.0, 0.0, 5.155], [0.0, 1.458, 7.217], [2.062, 2.916, 7.217], [2.062, 4.374, 5.155], [0.0, 5.832, 1.031], [0.0, 7.29, 3.093], [2.062, 8.748, 3.093], [2.062, 10.206, 1.031], [0.0, 5.832, 5.155], [0.0, 7.29, 7.217], [2.062, 8.748, 7.217], [2.062, 10.206, 5.155], [4.124, 0.0, 1.031], [4.124, 1.458, 3.093], [6.186, 2.916, 3.093], [6.186, 4.374, 1.031], [4.124, 0.0, 5.155], [4.124, 1.458, 7.217], [6.186, 2.916, 7.217], [6.186, 4.374, 5.155], [4.124, 5.832, 1.031], [4.124, 7.29, 3.093], [6.186, 8.748, 3.093], [6.186, 10.206, 1.031], [4.124, 5.832, 5.155], [4.124, 7.29, 7.217], [6.186, 8.748, 7.217], [6.186, 10.206, 5.155]]}, "structure_after_relaxing": {"cell_A": [[8.248, 0.0, 0.0], [0.0, 11.664, 0.0], [0.0, 0.0, 8.242]], "symbols": ["In", "P", "In", "P", "In", "P", "In", "P", "In", "P", "In", "P", "In", "P", "In", "P", "In", "P", "In", "P", "Al", "P", "In", "P", "In", "P", "In", "P", "In", "P", "Al", "P"], "positions_A": [[-0.023, -0.03, 1.013], [-0.008, 1.428, 3.09], [2.085, 2.886, 3.108], [2.071, 4.374, 1.021], [-0.02, -0.033, 5.168], [0.001, 1.456, 7.211], [2.084, 2.892, 7.195], [2.063, 4.402, 5.161], [-0.017, 5.861, 1.007], [0.0, 7.321, 3.098], [2.079, 8.777, 3.114], [2.061, 10.206, 1.031], [-0.016, 5.866, 5.171], [-0.104, 7.412, 7.199], [2.078, 8.773, 7.191], [2.164, 10.296, 5.153], [4.144, -0.026, 1.015], [4.137, 1.337, 3.194], [6.166, 2.881, 3.107], [6.176, 4.347, 1.029], [4.141, -0.03, 5.17], [4.124, 1.365, 7.108], [6.165, 2.886, 7.195], [6.186, 4.374, 5.151], [4.14, 5.855, 1.008], [4.124, 7.292, 3.09], [6.169, 8.78, 3.111], [6.183, 10.116, 0.928], [4.141, 5.861, 5.172], [4.227, 7.384, 7.211], [6.167, 8.777, 7.194], [6.083, 10.206, 5.254]]}}, "superlattice_before_relaxing": {"cell_A": [[8.248, 0.0, 0.0], [0.0, 11.664, 0.0], [0.0, 0.0, 33.332]], "symbols": ["Mg", "S", "Mg", "Se", "Mg", "Se", "Mg", "S", "Mg", "Se", "Mg", "Se", "Mg", "Se", "Mg", "Se", "Mg", "Se", "Mg", "Se", "Mg", "Se", "Mg", "Se", "Mg", "Se", "Mg", "Se", "Mg", "Se", "Mg", "Se", "Mg", "S", "Mg", "Se", "Mg", "Se", "Mg", "S", "Mg", "Se", "Mg", "Se", "Mg", "Se", "Mg", "Se", "Mg", "Se", "Mg", "Se", "Mg", "Se", "Mg", "Se", "Mg", "Se", "Mg", "Se", "Mg", "Se", "Mg", "Se", "In", "P", "In", "P", "In", "P", "In", "P", "In", "P", "In", "P", "In", "P", "In", "P", "In", "P", "In", "P", "Al", "P", "In", "P", "In", "P", "In", "P", "In", "P", "Al", "P", "In", "P", "In", "P", "In", "P", "In", "P", "In", "P", "In", "P", "In", "P", "In", "P", "In", "P", "In", "P", "Al", "P", "In", "P", "In", "P", "In", "P", "In", "P", "Al", "P"], "positions_A": [[0.003, 0.092, 1.119], [0.016, 1.468, 3.174], [1.997, 2.936, 3.23], [2.052, 4.326, 1.065], [0.001, 0.059, 5.199], [0.015, 1.453, 7.357], [2.058, 2.98, 7.304], [2.046, 4.352, 5.255], [0.002, 5.829, 1.044], [0.005, 7.258, 3.163], [2.062, 8.757, 3.155], [2.048, 10.223, 1.065], [0.06, 5.803, 5.267], [0.009, 7.266, 7.361], [2.063, 8.772, 7.38], [2.053, 10.208, 5.258], [4.123, 0.035, 1.067], [4.109, 1.484, 3.175], [6.254, 2.873, 3.172], [6.196, 4.33, 1.068], [4.122, 0.027, 5.269], [4.108, 1.468, 7.37], [6.189, 2.924, 7.363], [6.199, 4.356, 5.253], [4.123, 5.812, 1.058], [4.117, 7.254, 3.166], [6.184, 8.75, 3.156], [6.201, 10.218, 1.055], [4.061, 5.766, 5.25], [4.116, 7.249, 7.356], [6.187, 8.756, 7.36], [6.194, 10.212, 5.252], [0.003, 0.092, 9.543], [0.016, 1.468, 11.598], [1.997, 2.936, 11.654], [2.052, 4.326, 9.489], [0.001, 0.059, 13.623], [0.015, 1.453, 15.781], [2.058, 2.98, 15.729], [2.046, 4.352, 13.679], [0.002, 5.829, 9.469], [0.005, 7.258, 11.587], [2.062, 8.757, 11.579], [2.048, 10.223, 9.489], [0.06, 5.803, 13.691], [0.009, 7.266, 15.785], [2.063, 8.772, 15.804], [2.053, 10.208, 13.682], [4.123, 0.035, 9.491], [4.109, 1.484, 11.599], [6.254, 2.873, 11.596], [6.196, 4.33, 9.492], [4.122, 0.027, 13.693], [4.108, 1.468, 15.794], [6.189, 2.924, 15.787], [6.199, 4.356, 13.677], [4.123, 5.812, 9.482], [4.117, 7.254, 11.59], [6.184, 8.75, 11.58], [6.201, 10.218, 9.479], [4.061, 5.766, 13.674], [4.116, 7.249, 15.78], [6.187, 8.756, 15.784], [6.194, 10.212, 13.676], [8.225, 11.634, 17.862], [8.24, 1.428, 19.939], [2.085, 2.886, 19.956], [2.071, 4.374, 17.869], [8.228, 11.631, 22.016], [0.001, 1.456, 24.06], [2.084, 2.892, 24.044], [2.063, 4.402, 22.009], [8.23, 5.861, 17.856], [0.0, 7.321, 19.947], [2.079, 8.777, 19.962], [2.061, 10.206, 17.879], [8.231, 5.866, 22.019], [8.144, 7.412, 24.047], [2.078, 8.773, 24.04], [2.164, 10.296, 22.002], [4.144, 11.638, 17.863], [4.137, 1.337, 20.043], [6.166, 2.881, 19.955], [6.176, 4.347, 17.878], [4.141, 11.634, 22.018], [4.124, 1.365, 23.957], [6.165, 2.886, 24.043], [6.186, 4.374, 21.999], [4.14, 5.855, 17.856], [4.124, 7.292, 19.938], [6.169, 8.78, 19.959], [6.183, 10.116, 17.777], [4.141, 5.861, 22.021], [4.227, 7.384, 24.06], [6.167, 8.777, 24.043], [6.083, 10.206, 22.103], [8.225, 11.634, 26.104], [8.24, 1.428, 28.181], [2.085, 2.886, 28.198], [2.071, 4.374, 26.111], [8.228, 11.631, 30.258], [0.001, 1.456, 32.302], [2.084, 2.892, 32.286], [2.063, 4.402, 30.251], [8.23, 5.861, 26.098], [0.0, 7.321, 28.189], [2.079, 8.777, 28.204], [2.061, 10.206, 26.121], [8.231, 5.866, 30.261], [8.144, 7.412, 32.289], [2.078, 8.773, 32.281], [2.164, 10.296, 30.244], [4.144, 11.638, 26.105], [4.137, 1.337, 28.285], [6.166, 2.881, 28.197], [6.176, 4.347, 26.12], [4.141, 11.634, 30.26], [4.124, 1.365, 32.199], [6.165, 2.886, 32.285], [6.186, 4.374, 30.241], [4.14, 5.855, 26.098], [4.124, 7.292, 28.18], [6.169, 8.78, 28.201], [6.183, 10.116, 26.019], [4.141, 5.861, 30.263], [4.227, 7.384, 32.302], [6.167, 8.777, 32.285], [6.083, 10.206, 30.345]]}, "superlattice_after_relaxing": {"cell_A": [[8.248, 0.0, 0.0], [0.0, 11.664, 0.0], [0.0, 0.0, 33.332]], "symbols": ["Mg", "S", "Mg", "Se", "Mg", "Se", "Mg", "S", "Mg", "Se", "Mg", "Se", "Mg", "Se", "Mg", "Se", "Mg", "Se", "Mg", "Se", "Mg", "Se", "Mg", "Se", "Mg", "Se", "Mg", "Se", "Mg", "Se", "Mg", "Se", "Mg", "S", "Mg", "Se", "Mg", "Se", "Mg", "S", "Mg", "Se", "Mg", "Se", "Mg", "Se", "Mg", "Se", "Mg", "Se", "Mg", "Se", "Mg", "Se", "Mg", "Se", "Mg", "Se", "Mg", "Se", "Mg", "Se", "Mg", "Se", "In", "P", "In", "P", "In", "P", "In", "P", "In", "P", "In", "P", "In", "P", "In", "P", "In", "P", "In", "P", "Al", "P", "In", "P", "In", "P", "In", "P", "In", "P", "Al", "P", "In", "P", "In", "P", "In", "P", "In", "P", "In", "P", "In", "P", "In", "P", "In", "P", "In", "P", "In", "P", "Al", "P", "In", "P", "In", "P", "In", "P", "In", "P", "Al", "P"], "positions_A": [[-0.012, 0.047, 1.154], [0.011, 1.431, 3.196], [2.001, 2.888, 3.215], [2.055, 4.363, 1.086], [-0.001, 0.024, 5.205], [0.014, 1.411, 7.352], [2.057, 2.93, 7.292], [2.052, 4.29, 5.245], [-0.02, 5.89, 0.974], [0.008, 7.192, 3.178], [2.061, 8.686, 3.197], [2.05, 10.2, 1.149], [0.062, 5.728, 5.265], [0.007, 7.217, 7.343], [2.058, 8.727, 7.364], [2.048, 10.175, 5.261], [4.133, -0.0, 1.0], [4.113, 1.427, 3.133], [6.248, 2.826, 3.167], [6.19, 4.325, 1.086], [4.125, -0.025, 5.235], [4.11, 1.416, 7.341], [6.19, 2.876, 7.355], [6.194, 4.3, 5.247], [4.141, 5.863, 1.03], [4.114, 7.199, 3.205], [6.185, 8.667, 3.137], [6.196, 10.113, 0.989], [4.06, 5.709, 5.269], [4.117, 7.215, 7.348], [6.191, 8.719, 7.329], [6.2, 10.166, 5.208], [0.007, 0.037, 9.518], [0.014, 1.422, 11.554], [2.001, 2.872, 11.611], [2.053, 4.285, 9.465], [-0.001, 0.009, 13.563], [0.015, 1.44, 15.692], [2.058, 2.984, 15.717], [2.051, 4.287, 13.625], [0.003, 5.791, 9.458], [0.008, 7.21, 11.576], [2.065, 8.707, 11.548], [2.049, 10.174, 9.466], [0.062, 5.718, 13.653], [0.009, 7.211, 15.741], [2.06, 8.745, 15.761], [2.048, 10.164, 13.632], [4.12, -0.015, 9.463], [4.11, 1.42, 11.579], [6.247, 2.816, 11.554], [6.194, 4.293, 9.47], [4.126, -0.04, 13.673], [4.112, 1.445, 15.77], [6.193, 2.927, 15.787], [6.197, 4.29, 13.63], [4.12, 5.774, 9.462], [4.117, 7.207, 11.567], [6.185, 8.697, 11.552], [6.201, 10.17, 9.452], [4.062, 5.693, 13.626], [4.118, 7.217, 15.698], [6.19, 8.736, 15.778], [6.201, 10.158, 13.641], [8.253, 11.625, 17.938], [8.246, 1.494, 19.95], [2.086, 2.949, 19.967], [2.067, 4.332, 17.828], [8.228, 11.685, 22.028], [0.001, 1.512, 24.077], [2.082, 2.955, 24.058], [2.063, 4.469, 22.022], [8.254, 5.777, 18.014], [0.001, 7.398, 19.961], [2.08, 8.858, 19.927], [2.067, 10.2, 17.783], [8.23, 5.933, 22.035], [8.142, 7.471, 24.068], [2.077, 8.83, 24.051], [2.165, 10.345, 22.002], [4.121, 11.626, 18.013], [4.132, 1.412, 20.104], [6.167, 2.948, 19.946], [6.184, 4.348, 17.834], [4.138, 11.689, 22.056], [4.122, 1.426, 23.983], [6.165, 2.946, 24.053], [6.187, 4.434, 22.004], [4.121, 5.779, 17.964], [4.125, 7.362, 19.928], [6.169, 8.861, 19.977], [6.184, 10.199, 17.818], [4.142, 5.929, 22.024], [4.228, 7.441, 24.076], [6.167, 8.836, 24.071], [6.08, 10.261, 22.136], [8.225, 11.696, 26.133], [8.24, 1.483, 28.224], [2.082, 2.95, 28.222], [2.069, 4.432, 26.13], [8.226, 11.695, 30.32], [0.0, 1.437, 32.424], [2.073, 2.835, 32.206], [2.062, 4.47, 30.284], [8.23, 5.918, 26.117], [0.0, 7.369, 28.211], [2.077, 8.831, 28.224], [2.06, 10.262, 26.138], [8.229, 5.94, 30.306], [8.133, 7.461, 32.341], [2.081, 8.753, 32.223], [2.164, 10.361, 30.263], [4.142, 11.696, 26.124], [4.134, 1.4, 28.294], [6.167, 2.943, 28.217], [6.176, 4.404, 26.134], [4.14, 11.702, 30.268], [4.123, 1.356, 32.231], [6.173, 2.828, 32.2], [6.186, 4.44, 30.267], [4.139, 5.913, 26.12], [4.123, 7.34, 28.213], [6.17, 8.83, 28.22], [6.184, 10.175, 26.045], [4.142, 5.938, 30.325], [4.24, 7.414, 32.393], [6.165, 8.787, 32.222], [6.078, 10.272, 30.349]]}, "run_times": ["r²SCAN+rVV10 relaxation of a strained layer in VASP, 2 runs (32 atoms): 1,952 to 5,105 s each on 16 vCPUs (AMD EPYC, Intel Xeon).", "r²SCAN and HSE06 levels of a strained layer in VASP, 2 runs (32 atoms): 2,118 to 2,854 s each on 16 vCPUs (AMD EPYC, Intel Xeon).", "r²SCAN levels of a strained layer, without and with spin–orbit coupling, in VASP, 2 runs (32 atoms): 432 to 623 s each on 16 vCPUs (AMD EPYC).", "r²SCAN relaxation of the superlattice in VASP (128 atoms): 1,748 s on 60 vCPUs (Intel Xeon)."]}